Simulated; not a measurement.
{"formula": "LaIrGeSi2", "space_group": "I4mm", "property": "plasma frequency and Fermi velocity", "method": {"name": "r²SCAN", "program": "The DFT code and BoltzTraP2 26.3.1", "known_error": "In our tests on 28 metals, its plasma frequencies missed the measured ones by 13% in the median and were mostly too high, most of all in the magnets Fe and FeSn, at 1.7 and 2.6 times the measured."}, "notes": ["BoltzTraP2 interpolated the bands from 180 irreducible k-points. The sums over the Fermi surface are at 300 K, without spin–orbit coupling. The plasma frequency is Drude's, unscreened. All electrons are taken to have one mean free path λ, which isn't calculated. Correlations that make electrons heavier are left out."], "structure": {"cell": {"a": 4.326, "c": 10.031}, "sites": [["La", "2a", 0, 0, 0], ["Ir", "2a", 0, 0, 0.3363], ["Ge", "2a", 0, 0, 0.5823], ["Si", "4b", 0, 0.5, 0.2375]], "relaxed_in": "r²SCAN", "starting_structure": "a calculated one from the Open Quantum Materials Database"}, "values": {"plasma_frequency_eV": 3.58, "rms_fermi_velocity_1e5_m_per_s": 5.69, "resistivity_times_mean_free_path_1e-16_ohm_m2": 22.8, "lowest_plasma_frequency_eV": 3.51, "highest_plasma_frequency_eV": 3.71, "resistivity_times_mean_free_path_along_best_axis_1e-16_ohm_m2": 19.7, "resistivity_times_mean_free_path_along_worst_axis_1e-16_ohm_m2": 24.7}, "ground_state": {"method": "r²SCAN", "program": "dft", "energy_above_hull_meV_per_atom": 0, "magnetic_order": "none"}, "notes_on_the_results": {"notes": ["The plasma frequency is 3.51 eV in the ab plane and 3.71 along c, with a root mean square of 3.58. On their own k-mesh, these sums have 0.28 states per eV and atom at the Fermi level.", "The resistivity times λ is 24.7 × 10⁻¹⁶ Ω m² in the ab plane and 19.7 along c, with a harmonic mean of 22.8."]}, "run_times": {"this_property": ["r²SCAN single point with band energies, 3 runs (5 atoms, 512 k-points): from 15 s (bands at 89 k-points) to 34 s (bands at 320 k-points) on 4 vCPUs (AMD EPYC), summing to 68 s.", "BoltzTraP2, band interpolation and Boltzmann transport, 2 runs (5 atoms, 3 bands): 5 s (89 irreducible k-points) and 5 s (180 irreducible k-points) on 4 vCPUs (Intel Xeon).", "Together these used 5.2 vCPU-minutes."]}}